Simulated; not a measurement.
{"formula": "HfFe2Pd8", "space_group": "C2/m", "property": "plasma frequency and Fermi velocity", "method": {"name": "r²SCAN", "program": "The DFT code and BoltzTraP2 26.3.1", "known_error": "In our tests on 28 metals, its plasma frequencies missed the measured ones by 13% in the median and were mostly too high, most of all in the magnets Fe and FeSn, at 1.7 and 2.6 times the measured."}, "notes": ["BoltzTraP2 interpolated the bands from 2799 irreducible k-points. The sums over the Fermi surface are at 300 K, without spin–orbit coupling. The plasma frequency is Drude's, unscreened. All electrons are taken to have one mean free path λ, which isn't calculated. Correlations that make electrons heavier are left out.", "These are the figures of the magnetic order that is given, and can change much with that order.", "The remaining notes are on the crystal's structure and ground state.", "r²SCAN puts the magnetic metals Cr, Fe and Co too low in energy beside many of their compounds, so one that has been made can seem unstable, most of all where that element is among its competing phases.", "r²SCAN can give a metal moments that are too large, or that the real one lacks, and can choose the wrong order."], "values": {"plasma_frequency_eV": 3.24, "rms_fermi_velocity_1e5_m_per_s": 3.34, "resistivity_times_mean_free_path_1e-16_ohm_m2": 18.6, "lowest_plasma_frequency_eV": 2.99, "highest_plasma_frequency_eV": 3.56, "resistivity_times_mean_free_path_along_best_axis_1e-16_ohm_m2": 16.3, "resistivity_times_mean_free_path_along_worst_axis_1e-16_ohm_m2": 22.1, "spin_polarisation_of_current_percent": 33}, "structure": {"cell": {"a": 13.867, "b": 3.981, "c": 6.258, "beta": 107.85}, "sites": [["Hf", "2a", 0, 0, 0], ["Fe", "4i", 0.2776, 0, 0.3493], ["Pd", "4i", 0.1037, 0, 0.4616], ["Pd", "4i", 0.1819, 0, 0.9204], ["Pd", "4i", 0.3554, 0, 0.7998], ["Pd", "4i", 0.4563, 0, 0.2724]], "relaxed_in": "r²SCAN", "starting_structure": "a calculated one from the Alexandria database"}, "ground_state": {"method": "r²SCAN", "program": "dft", "energy_above_hull_meV_per_atom": 49, "magnetic_order": "ferromagnetic"}, "notes_on_the_results": {"notes": ["The plasma frequency is 3.56 eV at 6° from a, 3.14 at 6° from the normal to the ab plane and 2.99 along b, with a root mean square of 3.24.", "The resistivity times λ is 16.3 × 10⁻¹⁶ Ω m² at 15° from a, 18.4 along b and 22.1 at 15° from the normal to the ab plane, with a harmonic mean of 18.6.", "The mean plasma frequency is 2.64 eV for the majority spin and 1.88 eV for the minority spin, which add in squares. In these sums the two spins have 0.22 and 0.32 states per eV and atom, with root-mean-square velocities of 4.30 and 2.50 × 10⁵ m/s. With one relaxation time, the current's spin polarisation is 33%, in favour of the majority spin."]}, "run_times": {"this_property": ["r²SCAN single point with band energies, 17 runs (11 atoms, 640 k-points, spin-polarised): from 33 s (bands at 315 k-points) to 85 s (bands at 320 k-points) on 16 vCPUs, summing to 15 min.", "BoltzTraP2, band interpolation and Boltzmann transport, 4 runs (11 atoms, 12 bands): from 6 s (128 irreducible k-points) to 51 s (2,799 irreducible k-points) on 4 vCPUs (AMD EPYC), summing to 78 s.", "Together these used 4.1 vCPU-hours."]}}